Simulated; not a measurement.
{"formula": "CeZr7O16", "space_group": "P1", "property": "effective masses", "method": {"name": "r²SCAN without spin–orbit coupling or phonons, as the bare bands' conductivity masses, averaged over each edge's carriers at 300 K", "program": "The DFT code and BoltzTraP2 26.3.1"}, "notes": ["A carrier's mass is the harmonic mean over directions.", "The distance to the next band is the least at one k-point, among the states within 0.1 eV of the edge.", "A density-of-states mass gives the effective density of states at 300 K, and can lie under the conductivity mass where a band isn't parabolic.", "Values are capped at 50 mₑ. A heavier mass is only rough, and the interpolation's noise can make it far too light.", "The calculated cell is nearly 2 copies of a smaller one. That folds the bands, so the next band can be the same one, brought from another wavevector.", "The remaining notes are on the crystal's structure and ground state.", "The gap in r²SCAN is typically 20 to 30% too narrow, by our tests."], "caution": "Some of these results are doubtful; see the notes after them.", "values": {"electron_mass_mₑ": "over 50", "electron_masses_by_direction_mₑ": {"at 11° from [110]": "over 50", "at 18° from [1−10]": "over 50", "at 13° from the normal to the ab plane": "over 50"}, "electron_density_of_states_mass_mₑ": 33, "effective_density_of_conduction_states_at_300_K_per_cm3": 4.9e+21, "distance_to_the_next_conduction_band_eV": 0.09, "hole_mass_mₑ": 2.8, "hole_masses_by_direction_mₑ": {"at 3° from [01−1]": 1.6, "at 10° from the normal to the bc plane": 2.4, "at 10° from [011]": 21}, "hole_density_of_states_mass_mₑ": 6.4, "effective_density_of_valence_states_at_300_K_per_cm3": 4.1e+20, "distance_to_the_next_valence_band_eV": 0.12}, "structure": {"cell": {"a": 6.885, "b": 7.389, "c": 7.419, "alpha": 90.37, "beta": 116.57, "gamma": 116.52}, "sites": [["Ce", "1a", -0.0019, -0.002, -0.0008], ["Zr", "1a", 0.4169, 0.8922, 0.9698], ["Zr", "1a", 0.4197, 0.4042, 0.4788], ["Zr", "1a", 0.4917, 0.9634, 0.5348], ["Zr", "1a", 0.4988, 0.4643, 0.0404], ["Zr", "1a", 0.9126, 0.9413, 0.4329], ["Zr", "1a", 0.9139, 0.4332, 0.9297], ["Zr", "1a", 0.9942, 0.5048, 0.4961], ["O", "1a", 0.057, 0.2587, 0.4615], ["O", "1a", 0.0682, 0.7476, 0.9614], ["O", "1a", 0.176, 0.8383, 0.6166], ["O", "1a", 0.1923, 0.355, 0.1235], ["O", "1a", 0.2309, 0.5548, 0.8435], ["O", "1a", 0.2342, 0.0664, 0.3636], ["O", "1a", 0.3558, 0.6489, 0.5072], ["O", "1a", 0.3621, 0.1479, 0.9956], ["O", "1a", 0.553, 0.9389, 0.2877], ["O", "1a", 0.5675, 0.4458, 0.7942], ["O", "1a", 0.6716, 0.0864, 0.8689], ["O", "1a", 0.6822, 0.5834, 0.3768], ["O", "1a", 0.7167, 0.812, 0.1022], ["O", "1a", 0.7303, 0.3191, 0.5961], ["O", "1a", 0.8451, 0.9727, 0.6664], ["O", "1a", 0.8582, 0.4761, 0.1791]], "relaxed_in": "r²SCAN", "starting_structure": "a calculated one from the Alexandria database"}, "ground_state": {"method": "r²SCAN", "program": "dft", "energy_above_hull_meV_per_atom": 31, "magnetic_order": "none"}, "notes_on_the_results": {"notes": ["Electrons: 390 mₑ at 11° from [110], 1300 at 18° from [1−10] and 2600 at 13° from the normal to the ab plane, with a harmonic mean of 820. Their density-of-states mass, with all bands and valleys, is 33.5 mₑ. At the edge's own wavevector, the next band lies 0.12 eV higher. Among the states within 0.1 eV of the edge, that vertical distance falls to about 0.09 eV.", "The conduction band may be cerium's 4f, which r²SCAN misplaces."], "on_the_method": {"known_error": "We have no test on bands as narrow as its electrons', whose masses depend strongly on the functional, and whose real carriers often hop as small polarons."}}, "run_times": {"this_property": ["r²SCAN single point with band energies, 5 runs (24 atoms, 36 k-points): from 11 s (bands at 92 k-points) to 2.0 min (bands at 320 k-points) on 16 vCPUs, summing to 4.5 min.", "r²SCAN single point with band energies (24 atoms, 36 k-points, bands at 1 k-point): 51 s on 4 vCPUs (Intel Xeon).", "BoltzTraP2, band interpolation and Boltzmann transport (24 atoms, 10 bands, 615 irreducible k-points): 9 s on 4 vCPUs (AMD EPYC).", "Together these used 77 vCPU-minutes."]}}